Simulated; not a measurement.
{"formula": "LaCe3Sm2N6", "space_group": "C2/m", "property": "band gap", "method": {"name": "HSE06, without phonons or spin–orbit coupling", "program": "our DFT code", "known_error": "In our tests HSE06 left no gap in two magnets that are measured to have one of about 1 eV or more."}, "notes": ["The calculation keeps the crystal's symmetry, so it could miss a gap that needs orbitals or charges to order, or atoms to pair.", "The remaining notes are on the crystal's structure and ground state.", "Sm is calculated as trivalent, with its 4f electrons held in the core, so their moment and levels are left out. Its PAW file is pslibrary's, regenerated with an added f projector that was set by agreement with VASP.", "r²SCAN leaves the 4f electron of trivalent Ce at the Fermi level, which can make an insulator a metal. A partly filled 4f shell has several states in r²SCAN, and a calculation can end in one that is up to 0.1 eV per atom above the lowest.", "r²SCAN can give a metal moments that are too large, or that the real one lacks, and can choose the wrong order."], "caution": "The crystal's structure or ground state is in some doubt; see the notes after the results.", "values": {"band_gap_eV": 0.0, "sizes_of_the_largest_moments_within_atomic_spheres_μB": {"Ce": 0.79}}, "structure": {"cell": {"a": 6.245, "b": 10.817, "c": 6.239, "beta": 109.45}, "sites": [["La", "2a", 0, 0, 0], ["Ce", "2d", 0, 0.5, 0.5], ["Ce", "4h", 0, 0.1676, 0.5], ["Sm", "4g", 0, 0.3335, 0], ["N", "4i", 0.2564, 0, 0.7419], ["N", "8j", 0.2424, 0.329, 0.7405]], "relaxed_in": "r²SCAN", "starting_structure": "a calculated one from the Alexandria database"}, "ground_state": {"method": "r²SCAN", "program": "our DFT code", "energy_above_hull_meV_per_atom": 5, "band_gap_eV": 0.0, "magnetic_order_without_the_4f_moments_of_Sm": "antiferromagnetic", "kind_of_order_is_decided_in_this_method": false}, "notes_on_the_results": {"notes": ["The remaining notes are on the crystal's structure and ground state.", "The magnetic order is undecided, since the lowest states are too close to rank with confidence."]}, "run_times": {"this_property": ["Our DFT code, HSE06 single point with band energies, 2 runs (24 atoms, 45 k-points, bands at 11 k-points, spin-polarised): 39 to 50 min each on 32 vCPUs (Intel Xeon).", "Our DFT code, PBEsol+U single point, 2 runs (24 atoms, 9 k-points, spin-polarised): 34 to 60 s each on 4 vCPUs (Intel Xeon).", "Our DFT code, PBEsol+U search for the lowest filling of the orbitals (24 atoms, 9 k-points, spin-polarised, light settings): 78 s on 4 vCPUs (Intel Xeon).", "Together these used 48 vCPU-hours."]}}